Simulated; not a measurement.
{"formula": "As2Se2S", "space_group": "C2/m", "property": "point defect", "of": {"defect": "Sn on As's site", "site": ["As", "4i", 0.1076, 0, 0.4223]}, "method": {"name": "HSE06 supercell at one k-point, with the atoms held where r²SCAN+rVV10 left them after a search in PBEsol, and corrected for its size", "program": "VASP 6.6.1, with our DFT code for the band gap and the permittivities, and pydefect 0.10.1 for the correction", "known_error": "Twenty donors' levels were 0.13 eV from measured ones on average, but the eight deeper than 0.1 eV were 0.3 off and the worst 1.2."}, "notes": ["Only the nearest neighbours are listed, so longer bonds may be left out."], "caution": "Some of these results are doubtful; see the notes after them.", "values": {"host_band_gap_eV": 1.11, "stable_charges": [1, -1], "transition_levels": [{"charges": "+1/-1", "above_valence_band_eV": 0.34, "below_conduction_band_eV": 0.77}]}, "structure": {"cell": {"a": 13.73, "b": 3.672, "c": 9.455, "beta": 95.85}, "sites": [["As", "4i", 0.1076, 0, 0.4223], ["As", "4i", 0.2938, 0, 0.8689], ["Se", "4i", 0.2672, 0, 0.3302], ["Se", "4i", 0.4758, 0, 0.7204], ["S", "4i", 0.1431, 0, 0.9568]], "relaxed_in": "r²SCAN+rVV10", "starting_structure": "a calculated one, made by putting other elements into a structure from the Materials Project or the Crystallography Open Database and relaxing it with the learned potential PET-OMat"}, "ground_state": {"method": "r²SCAN+rVV10", "program": "our DFT code", "energy_above_hull_meV_per_atom": 36, "magnetic_order": "none"}, "notes_on_the_results": {"notes": ["Charges from +1 to −1 were calculated, in a supercell of 50 atoms whose images lie 9.5 Å apart. There, at one mean-value k-point, away from Γ, VASP relaxed ten defect structures with PBEsol, and then, with r²SCAN+rVV10, the best at each charge that the defect held. A relaxation stops, often at its first step in the second functional, once it is predicted to gain under 4 meV more in the first or 8 meV in the second, and that gain is counted. One that runs out of steps may have up to 50 meV left. The size correction (after Kumagai and Oba) uses a static permittivity of 11 to 180 by axis. Of two sites it is on the one that is lowest at a charge of −1, by 0.36 eV in PBEsol. Its other charges were started only there, and on another site its levels may differ.", "VASP then ran HSE06 on three of the defect's structures and on the perfect cell, with the atoms held. Those are the states that were stable in r²SCAN or might become so, and the hybrid hasn't tested any other charge. The valence-band top is the perfect cell's highest level, moved by r²SCAN's step from its k-point to the true top, and the gap of 1.1 eV is HSE06's by our DFT code.", "As the Fermi level rises through the gap, the defect's charge goes from +1 to −1. (+1/−1) lies 0.34 eV above the valence-band top and 0.77 eV below the conduction-band bottom. It takes more than one electron at once (negative U), and there the charge 0 lies 0.14 eV higher.", "Counting from the valence-band top, the study from r²SCAN+rVV10's energies, in the same gap, has (+1/−1) at 0.24 eV.", "At a charge of −1, it has 5 Se at 2.73 to 3.23 Å and 1 As at 3.08 Å, where As had 5 Se at 2.44 to 3.31 Å, and lies 0.3 Å off the site. At a charge of +1, it has 5 Se at 2.55 to 2.81 Å, where As had 3 Se at 2.44 to 2.49 Å, and lies 0.6 Å off the site.", "The remaining notes are on the crystal's structure and ground state.", "Another structure of this formula, one from our own calculations in space group P1, whose strongest bonds, judged by their lengths, form layers, lies 34 meV per atom below the crystal.", "At its size, the gap in r²SCAN+rVV10 is typically 20 to 40% too narrow, by our tests, and can be under half the real one."]}, "run_times": {"this_property": ["Our DFT code, r²SCAN single point, 2 runs (10 atoms): 9 s (40 k-points) and 16 s (160 k-points) on 4 vCPUs (AMD EPYC).", "Our DFT code, r²SCAN single point with band energies (10 atoms, 108 k-points, bands at 159 k-points): 14 s on 16 vCPUs (AMD EPYC).", "Our DFT code, r²SCAN single point with band energies, 4 runs (10 atoms): from 14 s (108 k-points, bands at 20 k-points) to 19 s (96 k-points, bands at 4 k-points) on 4 vCPUs (AMD EPYC), summing to 66 s.", "Our DFT code, HSE06 single point with band energies (10 atoms, 81 k-points, bands at 10 k-points): 3.9 min on 16 vCPUs (AMD EPYC).", "Our DFT code, r²SCAN DFPT Γ-point phonons, permittivity and Born charges with their ground state (10 atoms, 108 k-points, 525-point k-mesh for the density and further k-points of its own for the field's response): 4.3 min on 16 vCPUs (AMD EPYC).", "Our DFT code, r²SCAN DFPT Γ-point phonons with their ground state (10 atoms, 432 k-points): 2.0 min on 16 vCPUs (AMD EPYC).", "pydefect, finite-size charge corrections, 11 runs: 2 to 4 s each on 4 vCPUs, summing to 35 s.", "Its runs, timed or not, include those on the perfect crystal, and the semilocal search for the defect's structures."]}}